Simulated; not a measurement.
{"material": "Pnma SrHfO₃(010) on Fm-3m VN(100)", "what": "A dielectric film's permittivity, and the inverse capacitance of its ideal interface, calculated in r²SCAN+rVV10", "check_against_measurements": "The interface capacitance from this method failed its check against measurements, so it is only an ideal, abrupt interface's and shouldn't be taken for a real device's. On six measured capacitors it did worse than guessing, being about 60 m²/F too low for two of amorphous Al₂O₃, for which sapphire stood in, and from 7 too low to 9 too high for the others. The permittivities were far better than guessing, but also missed the bars that were set beforehand: the static one through a few crystals with soft modes, and the electronic one narrowly.", "cell": {"method": "Both lattices are from r²SCAN+rVV10 in VASP, and the electrode is strained to fit the film. This is the pair's smallest fit, whose faces needn't be those that would grow. The learned potential PET-MAD, with D3's dispersion, relaxed 32 placings and chose the endings and how the two lie. r²SCAN+rVV10 in our DFT code then relaxed the stack to 0.01 eV/Å, within any symmetry that it nearly had, and with the electrode's last 3 Å held where that potential left it. The DFT runs have no spin. It wasn't searched for unstable modes, and nothing tests whether the two would react.", "film": {"bulk_lattice_lengths_A": [5.779, 8.146, 5.761], "atoms": 70, "thickness_between_outer_atoms_A": 26.6, "plane_at_the_interface_before_relaxing": "2 Hf and 2 O"}, "electrode": {"bulk_lattice_lengths_A": [4.099, 4.099, 4.099], "atoms": 40, "thickness_between_outer_atoms_A": 8.4, "plane_at_the_interface_before_relaxing": "4 V and 4 N", "strain_in_the_plane": "−0.3% and −0.6%"}, "shortest_distance_across": "2.10 Å, from the electrode's V to the film's O"}, "definitions": "The permittivity is along the film's normal. For a film of thickness t, 1/C per area is t/(ε ε₀) plus this one interface's inverse capacitance, and a capacitor's other interface adds its own. t counts from where the film would begin if all its atoms had the density of its middle, and each Å by which that plane is moved into the film adds 11.29/ε m²/F. A negative value only means that the film acts thinner than t. The added oxide thickness is the same quantity in Å of SiO₂. The electrode's imperfect screening is included. A small part of that, the Fermi level's rise within its bands, was worked out from its levels outside the program. Here t counts from 0.89 Å above the electrode's highest atom. Our DFT code's own output counts t from the input's dielectric_boundary, midway between the two sides, and lacks that small part, so it prints another value.", "with_relaxed_ions": {"method": "r²SCAN+rVV10, on 5×5 k-points with 0.15 eV of Gaussian smearing. A charged sheet over the film draws in 3×10¹² holes per cm², and the values come from a straight line through the potential's change in the film. The ions relax in its field, at 0 K, with the film free along its normal and in shear but clamped in its plane. Constant forces cancel those that the first relaxation left. Electrons were tried first, with frozen ions, and gave no value.", "program": "Our DFT code (PAW, 500 eV)", "known_error": "The permittivity was a median of 4% from measurements at room temperature, on 39 crystals, but four of the five measured above 30 came out 18 to 110% too high. The inverse capacitance failed its check, and in trials on about 40 stacks a thicker film, a tighter relaxation or an electrode's finer k-mesh moved it by up to 0.8 m²/F, but for one that then fell into another structure.", "errors_from_the_lines_bend_and_any_leak_alone": {"permittivity": 0.2, "inverse_capacitance_m2_per_F": 0.04}, "static_permittivity": 28.5, "inverse_interface_capacitance_m2_per_F": 0.1, "added_oxide_thickness_A": 0.0}, "with_frozen_ions": {"method": "r²SCAN+rVV10, on 5×5 k-points with 0.15 eV of Gaussian smearing. A charged sheet over the film draws in 3×10¹² holes per cm², and the values come from a straight line through the potential's change in the film. The ions are frozen. Electrons were tried first, with frozen ions, and gave no value.", "program": "Our DFT code (PAW, 500 eV)", "known_error": "The permittivity was 5% too high on average, against 36 measured crystals. This inverse capacitance wasn't compared with measurements. A k-mesh twice as fine moved it by up to 0.3 m²/F on ten electrodes. VASP repeated it within 0.5 on five of the six stacks that had a value in both codes.", "errors_from_the_lines_bend_and_any_leak_alone": {"permittivity": 0.003, "inverse_capacitance_m2_per_F": 0.03}, "electronic_permittivity": 4.09, "inverse_interface_capacitance_m2_per_F": 0.4, "added_oxide_thickness_A": 0.2}, "bulk_crystal": {"method": "The dielectric response of the film's bulk crystal in r²SCAN+rVV10, along the film's normal, at 0 K and in a fixed cell", "program": "our DFT code", "known_error": "Against measurements, the electronic value was 5% too high on average (41 crystals). The static one was a median of 5% off (43), but up to 60% too high where a mode is soft, and over three times too high in rutile.", "pressure_at_this_lattice_GPa": -0.3, "static_permittivity": 29.0, "electronic_permittivity": 4.09}, "structure": {"about": "As relaxed above. The first 70 atoms are the film's.", "cell_in_the_plane_A": [[5.761, 0.0], [0.0, 5.779]], "symbols": "Sr Sr O O O O Hf Hf O O Sr Sr O O O O Hf Hf O O Sr Sr O O O O Hf Hf O O Sr Sr O O O O Hf Hf O O Sr Sr O O O O Hf Hf O O Sr Sr O O O O Hf Hf O O Sr Sr O O O O Hf Hf O O V N V N V N V N V N V N V N V N V N V N V N V N V N V N V N V N V N V N V N V N", "positions_A": "3.00 0.31 42.79; 5.65 3.20 42.79; 3.24 2.84 42.94; 5.42 5.73 42.94; 1.17 1.82 41.16; 1.72 4.71 41.16; 0.02 0.12 40.94; 2.87 3.01 40.94; 4.59 4.18 40.67; 4.07 1.29 40.67; 2.91 5.72 38.84; 5.75 2.83 38.84; 2.51 3.08 38.87; 0.38 0.19 38.87; 4.13 1.35 37.12; 4.52 4.24 37.12; 2.89 2.99 36.83; 0.01 0.10 36.83; 1.64 4.63 36.54; 1.25 1.74 36.54; 2.86 0.25 34.79; 0.04 3.14 34.79; 3.29 2.90 34.79; 5.37 5.79 34.79; 1.26 1.74 33.06; 1.64 4.63 33.06; 0.01 0.10 32.76; 2.89 2.99 32.76; 4.52 4.25 32.46; 4.14 1.36 32.46; 2.92 5.73 30.72; 5.74 2.84 30.72; 2.48 3.08 30.72; 0.41 0.19 30.72; 4.14 1.36 28.99; 4.52 4.25 28.99; 2.89 3.00 28.69; 0.01 0.11 28.69; 1.64 4.63 28.39; 1.26 1.74 28.39; 2.86 0.26 26.65; 0.04 3.15 26.65; 3.30 2.91 26.65; 5.36 5.80 26.65; 1.26 1.74 24.92; 1.63 4.63 24.92; 0.01 0.11 24.62; 2.89 3.00 24.62; 4.51 4.26 24.31; 4.14 1.37 24.31; 2.93 5.74 22.58; 5.73 2.85 22.58; 2.48 3.09 22.59; 0.42 0.20 22.59; 4.14 1.37 20.85; 4.52 4.26 20.85; 2.88 3.00 20.56; 0.02 5.89 20.56; 1.65 4.65 20.24; 1.25 1.76 20.24; 2.87 0.22 18.44; 0.03 3.10 18.44; 3.28 2.96 18.53; 5.38 5.85 18.53; 1.43 1.60 16.69; 1.47 4.49 16.69; 0.00 0.15 16.51; 2.90 3.04 16.51; 4.40 4.39 16.29; 4.25 1.50 16.29; 1.45 4.25 6.25; 2.89 2.80 6.00; 2.89 2.80 8.06; 1.45 4.24 8.18; 1.30 4.23 10.27; 2.89 2.84 10.22; 2.90 2.71 12.38; 1.55 4.30 12.22; 1.34 4.39 14.11; 2.87 3.00 14.36; 4.33 4.25 6.25; 0.01 2.80 6.00; 0.01 2.80 8.06; 4.33 4.24 8.18; 4.46 4.23 10.28; 0.01 2.71 10.10; 0.00 3.02 12.11; 4.22 4.30 12.23; 4.49 4.35 14.19; 0.03 2.90 14.22; 1.45 1.36 6.25; 2.89 5.69 6.00; 2.89 5.69 8.06; 1.45 1.35 8.18; 1.60 1.34 10.27; 2.89 5.60 10.10; 2.89 0.13 12.11; 1.35 1.41 12.22; 1.56 1.50 14.11; 2.87 5.79 14.22; 4.33 1.36 6.25; 0.01 5.69 6.00; 0.01 5.69 8.06; 4.33 1.35 8.18; 4.19 1.34 10.28; 0.01 5.73 10.22; 0.00 5.60 12.38; 4.43 1.41 12.23; 4.16 1.46 14.19; 0.02 5.89 14.36"}, "run_times": ["structure search with the learned potential PET-MAD and D3 (110 atoms): 277 s on 16 vCPUs (AMD EPYC).", "r²SCAN+rVV10 relaxation of the stack in our DFT code (110 atoms): 766 s on 16 vCPUs (Intel Xeon).", "r²SCAN+rVV10 gating of the stack with frozen ions in our DFT code, 2 runs (110 atoms): 525 to 664 s each on 16 vCPUs (AMD EPYC).", "r²SCAN+rVV10 gating of the stack with relaxed ions in our DFT code (110 atoms): 1,598 s on 32 vCPUs (AMD EPYC).", "r²SCAN+rVV10 dielectric response of the bulk crystal in our DFT code (20 atoms): 150 s on 16 vCPUs (AMD EPYC)."]}